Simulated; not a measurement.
{"formula": "Ba2Pd4GaSn3", "space_group": "P-4m2", "property": "Mössbauer parameters", "of": {"nucleus": "119Sn"}, "method": {"name": "r²SCAN", "program": "dft", "known_error": "In our tests its isomer shifts missed 27 measured ones by 0.12 mm/s on average, and its splittings were typically a quarter off, and too large for tin(II)."}, "notes": ["The parameters are for atoms at rest. Velocities are for the γ ray of 23.87 keV. The splitting has the sign of eQVzz, for the excited level's tabulated quadrupole moment Q of −132 mb (Stone, IAEA, INDC(NDS)-0833, 2021). A site's number counts its element's sites in the structure's order.", "The isomer shift is against CaSnO₃ or SnO₂, from the density at the nucleus by a straight line that is fitted to the measured shifts of 27 sites. How well it ranks similar crystals hasn't been tested.", "Spin–orbit coupling is left out, which can move the gradients at and beside Sn. In our tests it moved some heavy elements' by next to nothing, and Bi's in Bi₂Se₃ by over half."], "structure": {"cell": {"a": 4.714, "c": 10.718}, "sites": [["Ba", "2g", 0, 0.5, 0.2516], ["Pd", "1a", 0, 0, 0], ["Pd", "1b", 0.5, 0.5, 0], ["Pd", "2g", 0, 0.5, 0.6211], ["Ga", "1c", 0.5, 0.5, 0.5], ["Sn", "1d", 0, 0, 0.5], ["Sn", "2g", 0, 0.5, 0.8791]], "relaxed_in": "r²SCAN", "starting_structure": "a calculated one from the Alexandria database"}, "values": {"sites": {"Sn1": {"isomer_shift_mm_per_s": 1.94, "quadrupole_splitting_mm_per_s": 0.86, "Vzz_1e21_V_per_m2": -10.4, "asymmetry": 0, "Vzz_axis": "along c"}, "Sn2": {"isomer_shift_mm_per_s": 1.92, "quadrupole_splitting_mm_per_s": -0.01}}, "mean_isomer_shift_mm_per_s": 1.93}, "ground_state": {"method": "r²SCAN", "program": "dft", "energy_above_hull_meV_per_atom": 36, "magnetic_order": "none"}, "notes_on_the_results": {"notes": ["At Sn2, a coarser mesh of k-points changes the quadrupole splitting by 0.01 mm/s.", "So its gradient, in 10²¹ V/m², isn't given as a value: Vzz = +0.145 along c (towards a neighbouring Pd) and η = 0.77.", "By Löwdin's projections, Sn1's valence shell holds 1.36 s and 2.64 p electrons, of which the p orbital along the axis of Vzz holds 0.98 electrons, and the two across it 0.83 each on average; Sn2's valence shell holds 1.40 s and 2.73 p electrons, of which the p orbital along the axis of Vzz holds 0.91 electrons, and the two across it 0.91 each on average. These counts move charge from anions to cations, so they compare only between sites with like neighbours, and to about 0.03 electron. In our tests an imbalance of under 0.2 electron followed the gradient poorly. In a few test crystals an s electron was worth about +3.6 mm/s of shift, and a p electron −0.4."]}, "run_times": {"this_property": ["r²SCAN single point with electric field gradients (10 atoms, 1,620 k-points): 33 s on 16 vCPUs (AMD EPYC).", "r²SCAN single point with electric field gradients (10 atoms, 768 k-points): 76 s on 4 vCPUs (AMD EPYC).", "r²SCAN single point (10 atoms, 384 k-points): 61 s on 4 vCPUs (AMD EPYC).", "Together these used 18 vCPU-minutes."]}}